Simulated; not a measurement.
{"material": "P2₁/c MoO₂(010) on Fm-3m YSe(100)", "family": "joints between two conductors", "design": {"substrate": "YSe", "film": "MoO2", "fit": 1}, "method": "One abrupt interface between two stoichiometric slabs in vacuum, at 0 K, with the film strained to the substrate. Indices are on the axes of each space group's standard setting. Each crystal was relaxed beforehand in r²SCAN+rVV10 in VASP. The learned potential PET-MAD ranked its faces and endings, and with D3 chose the arrangement, and but for magnetic metals and some other magnets set the film's thinning and inner displacements and each slab's far face, which DFT holds as they are. r²SCAN+rVV10 in our DFT code (PAW, 480 eV, dipole correction) relaxed up to 6 Å on each side of the interface, and the same atoms of each slab alone, for up to three pairs of endings. The values are those of the pair with the highest work of separation less the cost of its two cuts, which is the potential's less what the bare slabs gain in DFT.", "check_against_measurements": {"summary": "The works were compared with published values for 30 pairs. The 6 pairs of solid elements, whose values rest on estimated surface energies, were 0.27 J/m² off (root mean square), but the 24 of a metal on a carbide, nitride or boride, mostly measured as liquid drops and then raised by 28% (the median by which the solid metals' calculated surface energies exceed their liquids' measured surface tensions), were 1.3 J/m² too high on average, and their differences hardly beat predicting none (1.15 against 1.26 J/m²). The work functions of 41 faces, nearly all of elements, were 0.31 eV off, and 0.11 eV too low on average. Works between other compounds, and the distance, are unchecked. About a fifth of the library was added after this comparison: most of its magnets, ordered alloys and semimetals, every crystal of over 24 atoms, and those with Pr, Nd or a noble gas.", "properties": {"work of separation": {"bar": "missed, with an error in a change of 1.18 J/m², against a bar of 0.45 and 1.44 for predicting no change", "least_change_taken_as_resolved": "1.45 J/m²"}, "contact potential": {"bar": "missed, with an error in a change of 0.41 eV, against a bar of 0.30 and 0.82 for predicting no change", "least_change_taken_as_resolved": "0.45 eV"}}}, "warnings": ["MoO₂ is taken to have no magnetic order, and so has no spin here, whether or not r²SCAN would give it a moment.", "Nothing tests how far the two crystals would react in time, or whether this interface could be grown. Other faces, endings or oxygen contents can give very different values."], "caution": "Some of these results are doubtful; see the notes after them.", "substrate": {"formula": "YSe", "space_group": "Fm-3m", "lattice_lengths_A": [5.742, 5.742, 5.742], "face": "(100)", "cells_in_the_ending": 1, "outer_planes_before_relaxing": "YSe, YSe at 2.9 Å", "on_the_relaxed_bare_face": "each element's outermost atom lies at a depth of 0.0 Å for Se and 0.5 Å for Y", "bare_work_function_eV": 2.74}, "film": {"formula": "MoO2", "space_group": "P2_1/c", "lattice_lengths_A": [5.534, 4.865, 5.636], "face": "(010)", "cells_in_the_ending": 1, "outer_planes_before_relaxing": "O₂, Mo₂ at 1.1 Å, O₂ at 2.1 Å, O₂ at 2.5 Å", "on_the_relaxed_bare_face": "each element's outermost atom lies at a depth of 0.0 Å for O and 1.3 Å for Mo", "note": "The lattice lengths are the unstrained crystal's, and the bare levels the strained film's.", "bare_work_function_eV": 6.12}, "fit": "3 cells of MoO₂(010) on 5 of YSe(100), with [001] along [001], in 82.4 Å² and 140 atoms; the film is strained by +1.9% and +0.0% in the plane and −1.3% along its normal", "values": {"work_of_separation_J_per_m2": 2.02, "shortest_distance_across_A": 2.04, "contact_potential_eV": 3.38}, "standard_errors": {}, "definitions": {"work_of_separation_J_per_m2": "The energy to part the interface into two relaxed slabs, with the film still strained.", "shortest_distance_across_A": "The shortest distance between an atom of the substrate and one of the film.", "contact_potential_eV": "The film's work function less the substrate's, on the bare faces that join."}, "search": ["the learned potential PET-MAD, with D3's dispersion, relaxed 32 placings, and has a work of separation of 1.86 J/m² for this one", "YSe ends, before relaxing and in one cell of its face, in YSe, YSe at 2.9 Å", "MoO₂ ends, before relaxing and in one cell of its face, in O₂, Mo₂ at 1.1 Å, O₂ at 2.1 Å, O₂ at 2.5 Å"], "other_endings": [], "bonding": "shortest distance across 2.04 Å (O–Y, the film's atom first); contacts within 1.17 times their covalent radii and 0.7 Å of both atoms' shortest: O–Y 10.9 per nm² at 2.04–2.52 Å", "structure": {"cell_A": [[4.06, 4.06, 0.0], [-12.18, 8.12, 0.0], [0.0, 0.0, 40.32]], "symbols": "Y Se Y Se Y Se Y Se Y Se Y Se Y Se Y Se Y Se Y Se Y Se Y Se Y Se Y Se Y Se Y Se Y Se Y Se Y Se Y Se Y Se Y Se Y Se Y Se Y Se O O Mo Mo O O O O Mo Mo O O O O Mo Mo O O O O Mo Mo O O O O Mo Mo O O O O Mo Mo O O O O Mo Mo O O O O Mo Mo O O O O Mo Mo O O O O Mo Mo O O O O Mo Mo O O O O Mo Mo O O O O Mo Mo O O O O Mo Mo O O O O Mo Mo O O", "substrate_atoms": 50, "positions_from_the_learned_potential_A": [[-8.12, 8.12, 7.43], [-6.09, 10.15, 7.03], [-6.09, 10.14, 10.01], [-8.12, 8.12, 10.15], [-8.12, 8.12, 12.94], [-6.09, 10.15, 12.94], [-6.12, 10.1, 15.77], [-8.17, 8.09, 15.93], [-8.24, 7.99, 19.21], [-6.15, 9.96, 18.67], [-4.06, 4.06, 7.43], [-2.03, 6.09, 7.03], [-2.03, 6.08, 10.01], [-4.06, 4.06, 10.15], [-4.06, 4.06, 12.94], [-2.03, 6.09, 12.94], [-2.05, 6.08, 15.77], [-4.06, 4.04, 15.84], [-4.8, 4.09, 20.17], [-2.13, 5.98, 18.56], [-4.06, 8.12, 7.43], [-6.09, 6.09, 7.03], [-6.09, 6.08, 10.01], [-4.06, 8.12, 10.15], [-4.06, 8.12, 12.94], [-6.09, 6.09, 12.94], [-6.12, 6.03, 15.72], [-4.11, 8.06, 15.87], [-4.23, 7.73, 19.47], [-6.32, 5.94, 18.46], [-8.12, 12.18, 7.43], [-10.15, 10.15, 7.03], [-10.15, 10.14, 10.01], [-8.12, 12.18, 10.15], [0.0, 0.0, 12.94], [2.03, 2.03, 12.94], [2.07, 2.09, 15.76], [-12.11, 8.16, 15.94], [-11.93, 8.24, 19.24], [2.12, 2.26, 18.6], [-0.0, 4.06, 7.43], [-2.03, 2.03, 7.03], [-2.03, 2.02, 10.01], [-0.0, 4.06, 10.15], [0.0, 4.06, 12.94], [-2.03, 2.03, 12.94], [-1.97, 2.09, 15.83], [0.05, 4.13, 15.9], [0.1, 4.4, 19.38], [-1.83, 2.17, 18.71], [-9.8, 8.59, 33.29], [-6.93, 8.31, 33.0], [-1.77, 1.37, 31.94], [-5.6, 7.53, 31.85], [3.53, 4.04, 31.07], [-10.12, 7.33, 31.01], [-8.07, 9.42, 30.67], [-5.22, 8.87, 30.6], [-8.91, 10.84, 29.56], [-6.55, 10.11, 29.5], [1.95, 3.99, 28.61], [-7.38, 11.57, 28.5], [-9.43, 9.53, 28.24], [-6.84, 8.71, 28.16], [-1.82, 1.31, 27.19], [-5.52, 7.48, 27.12], [3.58, 4.15, 26.19], [-10.08, 7.4, 26.07], [-8.07, 9.4, 25.85], [-5.21, 8.9, 25.76], [-8.9, 10.88, 24.85], [-6.55, 10.12, 24.78], [1.97, 3.99, 23.82], [-7.39, 11.52, 23.64], [-9.39, 9.62, 23.31], [-6.86, 8.72, 23.36], [-1.76, 1.17, 22.49], [-5.61, 7.47, 22.38], [-0.45, 0.4, 21.19], [-9.82, 8.24, 20.81], [-4.38, 7.24, 33.29], [-1.51, 6.96, 33.0], [-8.54, 8.14, 31.94], [-0.19, 6.18, 31.85], [-7.29, 6.75, 31.07], [-4.7, 5.98, 31.01], [-2.65, 8.06, 30.67], [-3.87, 3.46, 30.6], [-7.56, 5.43, 29.56], [-5.2, 4.7, 29.5], [-8.88, 6.69, 28.61], [-6.03, 6.16, 28.5], [-4.02, 8.18, 28.24], [-1.43, 7.36, 28.16], [-8.58, 8.08, 27.19], [-0.11, 6.13, 27.12], [-7.25, 6.86, 26.15], [-4.67, 6.04, 26.03], [-2.64, 8.06, 25.82], [-3.87, 3.46, 25.7], [-7.55, 5.47, 24.83], [-5.19, 4.69, 24.7], [-8.89, 6.7, 23.73], [-6.09, 6.0, 23.5], [-4.11, 8.24, 23.41], [-1.32, 7.35, 23.26], [-8.58, 8.06, 22.49], [0.0, 5.99, 22.43], [-7.25, 7.55, 21.08], [-4.5, 6.07, 21.07], [1.03, 5.89, 33.29], [-0.16, 1.54, 33.0], [-3.12, 6.78, 31.94], [-11.02, 8.89, 31.85], [-1.88, 5.4, 31.07], [0.71, 4.63, 31.01], [-1.3, 2.65, 30.67], [1.54, 2.1, 30.6], [-2.15, 4.08, 29.56], [0.22, 3.35, 29.5], [-3.47, 5.34, 28.61], [-0.62, 4.81, 28.5], [-2.66, 2.76, 28.24], [-0.08, 1.95, 28.16], [-3.17, 6.72, 27.19], [-10.94, 8.83, 27.12], [-1.84, 5.49, 26.16], [0.72, 4.68, 26.07], [-1.33, 2.63, 25.83], [1.54, 2.11, 25.73], [-2.16, 4.12, 24.81], [0.19, 3.34, 24.76], [-3.42, 5.36, 23.71], [-0.71, 4.67, 23.56], [-2.56, 2.82, 23.22], [-0.04, 1.94, 23.33], [-3.25, 6.85, 22.44], [-10.96, 8.77, 22.42], [-2.68, 8.02, 20.92], [0.83, 4.44, 21.32]], "relaxed_positions_A": [[-8.12, 8.12, 7.43], [-6.09, 10.15, 7.03], [-6.09, 10.14, 10.01], [-8.12, 8.12, 10.15], [-8.12, 8.12, 12.94], [-6.09, 10.15, 12.94], [-6.13, 10.09, 15.8], [-8.17, 8.07, 15.93], [-8.28, 7.9, 19.26], [-6.15, 9.85, 18.65], [-4.06, 4.06, 7.43], [-2.03, 6.09, 7.03], [-2.03, 6.08, 10.01], [-4.06, 4.06, 10.15], [-4.06, 4.06, 12.94], [-2.03, 6.09, 12.94], [-2.04, 6.06, 15.81], [-4.07, 4.03, 15.83], [-4.78, 4.13, 20.23], [-2.15, 5.98, 18.58], [-4.06, 8.12, 7.43], [-6.09, 6.09, 7.03], [-6.09, 6.08, 10.01], [-4.06, 8.12, 10.15], [-4.06, 8.12, 12.94], [-6.09, 6.09, 12.94], [-6.14, 6.03, 15.75], [-4.11, 8.05, 15.85], [-4.22, 7.7, 19.47], [-6.34, 5.91, 18.48], [-8.12, 12.18, 7.43], [-10.15, 10.15, 7.03], [-10.15, 10.14, 10.01], [-8.12, 12.18, 10.15], [0.0, 0.0, 12.94], [2.03, 2.03, 12.94], [2.07, 2.06, 15.83], [-12.13, 8.14, 15.95], [-11.92, 8.16, 19.3], [2.12, 2.23, 18.72], [-0.0, 4.06, 7.43], [-2.03, 2.03, 7.03], [-2.03, 2.02, 10.01], [-0.0, 4.06, 10.15], [0.0, 4.06, 12.94], [-2.03, 2.03, 12.94], [-1.97, 2.06, 15.88], [0.05, 4.1, 15.9], [0.07, 4.42, 19.47], [-1.81, 2.13, 18.72], [-9.78, 8.67, 33.3], [-6.91, 8.38, 33.01], [-1.76, 1.44, 31.95], [-5.59, 7.61, 31.86], [3.55, 4.12, 31.08], [-10.1, 7.41, 31.02], [-8.05, 9.49, 30.68], [-5.21, 8.94, 30.61], [-8.9, 10.91, 29.57], [-6.54, 10.18, 29.51], [1.96, 4.06, 28.62], [-7.37, 11.64, 28.52], [-9.42, 9.6, 28.26], [-6.83, 8.78, 28.17], [-1.8, 1.38, 27.21], [-5.51, 7.55, 27.13], [3.59, 4.22, 26.21], [-10.07, 7.46, 26.09], [-8.05, 9.49, 25.86], [-5.2, 8.97, 25.76], [-8.88, 10.95, 24.84], [-6.53, 10.19, 24.77], [1.96, 4.06, 23.83], [-7.38, 11.63, 23.65], [-9.38, 9.63, 23.45], [-6.84, 8.81, 23.35], [-1.77, 1.28, 22.49], [-5.53, 7.53, 22.4], [-0.4, 0.44, 21.23], [-9.91, 7.98, 20.81], [-4.37, 7.31, 33.3], [-1.5, 7.03, 33.01], [-8.52, 8.21, 31.95], [-0.18, 6.25, 31.86], [-7.28, 6.82, 31.08], [-4.69, 6.05, 31.02], [-2.64, 8.14, 30.68], [-3.86, 3.53, 30.61], [-7.55, 5.5, 29.57], [-5.18, 4.77, 29.51], [-8.87, 6.76, 28.62], [-6.02, 6.23, 28.52], [-4.0, 8.25, 28.26], [-1.42, 7.43, 28.17], [-8.57, 8.15, 27.21], [-0.1, 6.2, 27.13], [-7.24, 6.94, 26.18], [-4.66, 6.11, 26.06], [-2.62, 8.13, 25.85], [-3.88, 3.52, 25.72], [-7.52, 5.52, 24.82], [-5.18, 4.76, 24.71], [-8.86, 6.75, 23.72], [-6.08, 6.1, 23.52], [-4.04, 8.2, 23.49], [-1.35, 7.43, 23.27], [-8.58, 8.14, 22.48], [-0.01, 6.04, 22.44], [-7.2, 7.69, 21.09], [-4.53, 6.11, 21.09], [1.04, 5.96, 33.3], [-0.15, 1.61, 33.01], [-3.11, 6.86, 31.95], [-11.0, 8.96, 31.86], [-1.87, 5.47, 31.08], [0.72, 4.7, 31.02], [-1.29, 2.72, 30.68], [1.56, 2.18, 30.61], [-2.13, 4.15, 29.57], [0.23, 3.42, 29.51], [-3.45, 5.41, 28.62], [-0.6, 4.88, 28.52], [-2.65, 2.83, 28.26], [-0.06, 2.02, 28.17], [-3.16, 6.8, 27.21], [-10.92, 8.91, 27.13], [-1.84, 5.56, 26.19], [0.73, 4.74, 26.09], [-1.31, 2.7, 25.85], [1.55, 2.18, 25.75], [-2.15, 4.17, 24.83], [0.2, 3.4, 24.76], [-3.44, 5.4, 23.72], [-0.75, 4.76, 23.58], [-2.6, 2.84, 23.36], [-0.03, 2.03, 23.31], [-3.15, 6.84, 22.42], [-10.88, 8.86, 22.4], [-2.69, 8.08, 20.91], [0.83, 4.46, 21.36]], "largest_force_eV_per_A": 0.069}, "notes_on_the_results": {"warnings": ["The joined cell has rearranged, moving an atom of Y in YSe by 1.7 Å and an atom of O in MoO₂ by 2.7 Å, and another search could end elsewhere.", "The crystals have begun to react or mix, and the values include that. These atoms have lost at least half of their shortest bonds to their own crystal, and are bonded to the other: 1 O of MoO₂ (from Mo to Y)."]}, "run_times": ["structure search with the learned potential PET-MAD and D3 (140 atoms): 483 s on 16 vCPUs (AMD EPYC).", "r²SCAN+rVV10 relaxation of a slab in our DFT code, 3 runs (50 to 140 atoms): 177 to 894 s each on 16 vCPUs (Intel Xeon).", "r²SCAN+rVV10 single point of a slab in our DFT code, 3 runs (50 to 140 atoms): 65 to 382 s each on 16 vCPUs (Intel Xeon)."]}